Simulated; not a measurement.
{"formula": "InAlO3", "space_group": "R-3", "property": "Seebeck coefficient against doping and temperature", "of": {"carriers": "electrons"}, "method": {"name": "Boltzmann equation at a constant relaxation time, on HSE06's bands with spin–orbit coupling, as our own script fitted them to its levels and r²SCAN's", "program": "The DFT code and BoltzTraP2 26.3.1", "known_error": "In our only tests with gaps over 1 eV in r²SCAN, on three oxides and TiCoSb, whose gaps reach 2.2 eV, it fell short of all 14 measured coefficients, typically by a third."}, "notes": ["BoltzTraP2 interpolated the bands from 383 k-points that symmetry leaves distinct, and misses further points near the edges by about 3 meV.", "Each mass is that of one parabolic band with as many electrons and the same conductivity or Seebeck coefficient.", "The values without an axis are for grains of all orientations side by side.", "While one sign of carrier conducts, the coefficient depends on how the relaxation time changes with energy, and not on its length. The second set of values has scattering in proportion to the density of states, which in doped crystals missed measurements by more, nearly always falling short, and sometimes had the wrong sign.", "The highest power factor is sought among the dopings of 10¹⁷ to 10²¹ per cm³ that give the coefficient the carriers' own sign, and leave the Fermi level within 0.5 eV of the gap.", "Doping only moves the Fermi level in the static crystal's bands, which is crude at 10²¹ per cm³. Phonon drag and polarons are left out, and whether the crystal can be so doped or so heated isn't calculated.", "The remaining notes are on the crystal's structure and ground state.", "The gap in r²SCAN is typically 20 to 30% too narrow, by our tests."], "caution": "Some of these results are doubtful; see the notes after them.", "structure": {"cell": {"a": 5.095, "c": 14.016}, "sites": [["In", "6c", 0, 0, 0.1362], ["Al", "6c", 0, 0, 0.3457], ["O", "18f", 0.0175, 0.3839, 0.9243]], "relaxed_in": "r²SCAN", "starting_structure": "a calculated one from the Open Quantum Materials Database"}, "values": {"net_doping_per_cm3": [1e+18, 1e+19, 1e+20, 1e+21], "seebeck_coefficient_microvolt_per_K": {"300 K": [-343, -160, -44, null], "600 K": [-433, -240, -85, null], "900 K": [-487, -291, -120, null]}, "seebeck_coefficient_with_scattering_by_density_of_states_microvolt_per_K": {"300 K": [-293, -121, -25, null], "600 K": [-383, -194, -52, null], "900 K": [-435, -242, -79, null]}, "seebeck_coefficient_by_axis_microvolt_per_K": {"a": {"300 K": [-343, -160, -44, null], "600 K": [-433, -240, -85, null], "900 K": [-487, -291, -120, null]}, "c": {"300 K": [-343, -160, -44, null], "600 K": [-433, -240, -85, null], "900 K": [-487, -292, -120, null]}}, "conductivity_over_relaxation_time_1e18_per_ohm_m_s": {"300 K": [0.089, 0.88, 8.1, null], "600 K": [0.087, 0.86, 8.0, null], "900 K": [0.084, 0.83, 7.8, null]}, "conductivity_over_relaxation_time_by_axis_1e18_per_ohm_m_s": {"a": {"300 K": [0.084, 0.84, 7.7, null], "600 K": [0.082, 0.81, 7.6, null], "900 K": [0.079, 0.79, 7.4, null]}, "c": {"300 K": [0.099, 0.98, 9.0, null], "600 K": [0.096, 0.95, 8.9, null], "900 K": [0.093, 0.92, 8.7, null]}}, "fermi_level_above_the_conduction_band_bottom_eV": {"300 K": [-0.04, 0.04, 0.24, null], "600 K": [-0.13, 0.0, 0.23, null], "900 K": [-0.24, -0.06, 0.21, null]}, "conductivity_mass_in_electron_masses": {"300 K": [0.32, 0.32, 0.35, null], "600 K": [0.33, 0.33, 0.35, null], "900 K": [0.34, 0.34, 0.36, null]}, "seebeck_mass_in_electron_masses": {"300 K": [0.31, 0.31, 0.32, null], "600 K": [0.31, 0.31, 0.32, null], "900 K": [0.32, 0.32, 0.32, null]}, "highest_power_factor_over_relaxation_time_1e10_W_per_m_K2_s": {"300 K": 2.3, "600 K": 6.3, "900 K": 11}, "doping_at_that_power_factor_per_cm3": {"300 K": 2e+19, "600 K": 4e+19, "900 K": 8e+19}, "seebeck_coefficient_at_that_power_factor_microvolt_per_K": {"300 K": -129, "600 K": -135, "900 K": -134}, "gap_of_these_bands_eV": 4.33}, "ground_state": {"method": "r²SCAN", "program": "dft", "energy_above_hull_meV_per_atom": 60, "magnetic_order": "none"}, "notes_on_the_results": {"notes": ["The bands are r²SCAN's, corrected by a fit to HSE06's own levels at 52 k-points. Near the edges the fit misses a point that is left out of it by about 3 meV, on average.", "The bands have a gap of 4.33 eV, against a gap of 3.35 eV in r²SCAN with spin–orbit coupling.", "Within 0.3 eV of their bottom, the conduction bands have minima at Γ (one valley).", "A null Seebeck coefficient at one doping is where the Fermi level would lie over 0.5 eV beyond the gap, which wasn't calculated.", "The remaining notes are on the crystal's structure and ground state.", "Another structure of this formula, one from the Materials Project in space group P6_3/mmc, lies 28 meV per atom below the crystal."]}, "run_times": {"this_property": ["r²SCAN+SOC single point with band energies, 5 runs (10 atoms, 98 k-points): from 8 s (bands at 74 k-points) to 20 s (bands at 150 k-points) on 16 vCPUs (Intel Xeon), summing to 69 s.", "r²SCAN+SOC single point with band energies (10 atoms, 98 k-points, bands at 7 k-points): 11 s on 4 vCPUs (Intel Xeon).", "Gaussian-process model of a hybrid's correction to the bands, 3 runs: 2 to 4 s each on 4 vCPUs (Intel Xeon), summing to 9 s.", "HSE06+SOC single point with band energies, 2 runs (10 atoms, 4×4×4 k-mesh, light settings): 48 s (bands at 17 k-points) and 59 s (bands at 21 k-points) on 16 vCPUs (Intel Xeon).", "BoltzTraP2, band interpolation and Boltzmann transport (10 atoms, 10 bands, 383 irreducible k-points): 10 s on 4 vCPUs (Intel Xeon).", "BoltzTraP2, band interpolation and search for valleys (10 atoms, 10 bands, 383 irreducible k-points): 5 s on 4 vCPUs (Intel Xeon).", "Together these used 49 vCPU-minutes."]}}